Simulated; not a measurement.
{"formula": "Ag7MnF12", "space_group": "P-1", "property": "relaxed structure and formation energy", "method": {"name": "r²SCAN+U (U = 1.7 eV on Mn)", "program": "dft", "known_error": "On oxides and halides with a U in our tests, it missed measured formation enthalpies by 0.03 eV per atom and volumes by 1% on average. Its competing phases and elements may have used any of our builds. Put on one zero, their energies agreed within 0.13 meV per atom in nine of ten, but about one magnetic run in fifty ended in another state."}, "notes": ["DFT took every step of the relaxation. No distortion of lower symmetry was looked for, except any that an order of spins or orbitals brings, so the crystal may be unstable against one.", "The hull is built from a list of measured and predicted phases of these elements, in the same method. Most of those were relaxed by a learned potential and then loosely by DFT, which in a few left the potential's cell as it was.", "The energies of the metals with a U, and of O₂, F₂ and Cl₂, each have a shift that is fitted to measured formation enthalpies.", "In our tests on fluorides of Cr and Co, the method favoured the metal's higher valence by about 0.2 eV per metal atom, which bears on the energy above the hull.", "The states at the Fermi level are averaged over about 0.1 eV.", "A label such as Ag1 counts that element's sites, in the structure's order.", "The formation energy is relative to fcc Ag, Mn's fitted energy and F₂'s fitted energy.", "r²SCAN+U can choose the wrong magnetic order, or give one to a crystal that really has none."], "caution": "Some of these results are doubtful; see the notes after them.", "values": {"formation_energy_eV_per_atom": -1.551, "energy_above_hull_meV_per_atom": 25, "band_gap_eV": 0.0, "states_at_fermi_level_per_eV_per_atom": 0.13, "unenhanced_sommerfeld_coefficient_mJ_per_K2_per_mol_of_atoms": 0.3, "density_g_per_cm3": 6.28, "volume_Å3_per_atom": 13.72, "magnetic_order": "ferromagnetic", "kind_of_order_is_decided_in_this_method": true, "net_moment_μB_per_formula_unit": 2.0, "dimensions_of_bonding": 3, "is_polar": false, "nearest_neighbours_Å": {"Mn–F": 1.81, "Ag–F": 2.14}, "neighbours": {"Ag1": "6 F (2 at 2.20, 2 at 2.62 and 2 at 2.69 Å, the nearest two 180° apart) and 2 Ag at 3.16 Å [AgF₆ octahedron, uneven bonds, angles 75 to 105°; 2 more F at 3.23 Å]", "Ag2": "7 F at 2.35 to 2.52 Å [AgF₇ pentagonal bipyramid]", "Ag3": "6 F at 2.14 to 2.81 Å and 2 Ag at 2.92 and 2.95 Å [1 more F at 3.15 Å]", "Ag4": "9 F at 2.37 to 3.09 Å and 2 Ag at 2.92 and 3.16 Å", "Mn": "6 F (2 at 1.81, 2 at 1.82 and 2 at 1.84 Å) [MnF₆ octahedron]", "F1 and F5": "5 Ag at 2.17 to 2.69 Å", "F2": "1 Mn at 1.84 Å and 3 Ag (1 at 2.44, 1 at 2.47 and 1 at 2.81 Å)", "F3": "1 Mn at 1.82 Å and 3 Ag (1 at 2.60, 1 at 2.62 and 1 at 2.89 Å)", "F4": "1 Mn at 1.81 Å and 3 Ag (1 at 2.52, 1 at 2.55 and 1 at 2.56 Å)", "F6": "4 Ag at 2.14 to 2.55 Å"}, "shortest_distances_of_other_pairs_Å": {"Ag–Mn": 3.45}, "lowest_mixture_of_other_formulas": [{"formula": "Ag3MnF8", "space_group": "R-3", "share_of_atoms": 0.6, "formation_energy_eV_per_atom": -1.847, "structure_is_by_analogy": true}, {"formula": "AgF", "space_group": "P6_3/mmc", "share_of_atoms": 0.4, "formation_energy_eV_per_atom": -1.169, "structure_is_from": "our own calculations"}], "energy_above_that_mixture_meV_per_atom": 25}, "structure": {"cell": {"a": 5.823, "b": 7.128, "c": 8.359, "alpha": 111.8, "beta": 99.31, "gamma": 113.72}, "sites": [["Ag", "1a", 0, 0, 0], ["Ag", "2i", 0.2206, 0.5144, 0.3829], ["Ag", "2i", 0.373, 0.578, 0.8911], ["Ag", "2i", 0.546, 0.0366, 0.7711], ["Mn", "1b", 0, 0, 0.5], ["F", "2i", 0.2068, 0.8211, 0.8748], ["F", "2i", 0.0126, 0.2705, 0.5218], ["F", "2i", 0.1021, 0.1255, 0.7507], ["F", "2i", 0.3504, 1.1138, 0.5219], ["F", "2i", 0.5402, 0.681, 0.7043], ["F", "2i", 0.2754, 0.5492, 0.1205]], "relaxed_in": "r²SCAN+U (U = 1.7 eV on Mn)", "before_relaxation": {"source": "a calculated one from the Alexandria database", "space_group": "P-1", "cell": {"a": 7.06, "b": 7.248, "c": 7.453, "alpha": 112.27, "beta": 96.7, "gamma": 103.09}, "sites": [["Ag", "1a", 0, 0, 0], ["Ag", "2i", 0.1772, 0.5278, 0.3723], ["Ag", "2i", 0.3285, 0.5667, 0.8588], ["Ag", "2i", 0.4888, 0.0711, 0.7342], ["Mn", "1b", 0, 0, 0.5], ["F", "2i", 0.0728, 0.7052, 0.8965], ["F", "2i", 0.1032, 0.2824, 0.5377], ["F", "2i", 0.1715, 0.0789, 0.7975], ["F", "2i", 0.2187, 0.9314, 0.3901], ["F", "2i", 0.406, 0.7336, 0.6619], ["F", "2i", 0.4131, 0.5764, 0.1761]]}}, "notes_on_the_results": {"notes": ["The crystal's relaxation moved far from the starting structure.", "Through its 6 to 9 F, each Ag shares faces with 0 to 2 Ag and 0 to 1 Mn, edges with 4 to 8 Ag and 0 to 1 Mn, and corners with 4 to 8 Ag and 0 to 3 Mn. Through its 6 F, Mn shares faces with 2 Ag, edges with 4 Ag, and corners with 8 Ag.", "Started from a learned potential's guess instead, DFT relaxes the crystal into another form, which isn't clearly lower.", "Another structure of this formula, one from Alexandria in space group P-1 too but with its atoms arranged differently, lies 6 meV per atom below the crystal. That structure has a formation energy of −1.557 eV per atom and 13.8 Å³ per atom, and is listed with 20 atoms in its primitive cell. On its own mesh of k-points, that structure's gap is zero in r²SCAN+U (a full calculation may find another magnetic order, and a gap that differs by about 1 eV).", "The AgF in the mixture lies 20 meV per atom below a measured form, which is in space group Fm-3m (COD 9008598).", "Occupations of the d shells' natural orbitals, out of 1 for each spin, with U = 1.7 eV on Mn: Mn, majority 0.99 × 3, 0.45, 0.43 and minority 0.28, 0.27, 0.13 × 2, 0.12.", "The electrons with a U may settle in several states, and this is the lowest that a search found in this cell.", "Any gap is under 0.05 eV. Its Fermi level lies about 0.2 eV below a gap of about 0.6 eV, with 1 hole between them for every 20 atoms.", "The crystal comes out as a metal with its U, which suits insulators: a U favours moments, and an order of charges or orbitals that would open a gap can be missed."]}, "run_times": {"relaxation_and_ground_state": ["The learned potential PET-OMat, first guess at the structure, which DFT may not use (20 atoms): 18 s on 4 vCPUs (Intel Xeon).", "r²SCAN+U single point, 56 runs: from 10 s (20 atoms, 36 k-points, spin-polarised) to 2.1 min (40 atoms, 168 k-points, spin-polarised) on 16 vCPUs (AMD EPYC), summing to 30 min.", "r²SCAN+U single point, 8 runs (20 atoms, spin-polarised, light settings): from 11 s (18 k-points) to 30 s (24 k-points) on 4 vCPUs (AMD EPYC), summing to 2.6 min.", "r²SCAN+U search for the lowest filling of the orbitals, 4 runs (20 atoms, spin-polarised, light settings): from 25 s to 79 s (both of those: 12 k-points) on 4 vCPUs (AMD EPYC), summing to 3.1 min.", "r²SCAN+U relaxation, 6 runs (20 atoms, spin-polarised): from 17 s (60 k-points, 2 steps) to 2.0 min (144 k-points, 10 steps) on 16 vCPUs (AMD EPYC), summing to 7.9 min.", "r²SCAN+U single point, 2 runs (40 atoms, spin-polarised, light settings): 42 s (56 k-points) and 57 s (60 k-points) on 16 vCPUs (AMD EPYC).", "r²SCAN+U single point with band energies, 4 runs (20 atoms, 336 k-points, spin-polarised): from 64 s (bands at 52 k-points) to 95 s (bands at 224 k-points) on 16 vCPUs (AMD EPYC), summing to 5.0 min.", "Together these used 12 vCPU-hours."]}}